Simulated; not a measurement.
{"formula": "VCr2Ga2", "space_group": "C2/m", "property": "magnetic ground state among collinear orders", "method": {"name": "r²SCAN", "program": "dft", "known_error": "On metals of V to Ni other than oxides and halides in our tests, it told rightly whether a magnet has a net moment or is an antiferromagnet in 82 of 96, made strong magnets' net moments 14% too large on average, and gave moments to 13 of 22 that have no magnetic order. Its competing phases and elements may have used any of our builds. Put on one zero, their energies agreed within 0.13 meV per atom in nine of ten, but about one magnetic run in fifty ended in another state."}, "notes": ["The moments are spins alone, and a site's is that within a sphere whose radius is about 0.4 of its atom's shortest bond.", "r²SCAN puts the magnetic metals Cr, Fe and Co too low in energy beside many of their compounds, so one that has been made can seem unstable, most of all where that element is among its competing phases.", "Plain r²SCAN's moments in the antiferromagnetic metals that we tested were about right where the measured ones are large, but 1 to 2 μB too high where those are about 2 μB or less. Plain r²SCAN also gives moments, small or large, to many metals that have no magnetic order.", "r²SCAN's large moments on Cr made several metals' volumes over 5% too large in our tests."], "caution": "Some of these results are doubtful; see the notes after them.", "structure": {"cell": {"a": 8.708, "b": 3.499, "c": 6.356, "beta": 131.38}, "sites": [["V", "2a", 0, 0, 0], ["Cr", "4i", 0.4064, 0, 0.6149], ["Ga", "4i", 0.1995, 0, 0.7918]], "relaxed_in": "r²SCAN", "starting_structure": "a calculated one from the Alexandria database"}, "values": {"magnetic_order": "antiferromagnetic", "kind_of_order_is_decided_in_this_method": true, "net_moment_μB_per_formula_unit": 0.0, "site_moments_μB": {"V": [1.95, -1.95], "Cr": [3.09, -3.09], "Ga": [0.03, -0.03]}, "list_of_orders": [{"order": "the ground state's order (spins opposed in all of the Cr–V pairs at 2.66 Å, all of the Cr–Cr pairs at 2.71 Å and all at 2.82 Å)", "energy_meV_per_magnetic_atom": -293}, {"order": "spins opposed in all of the Cr–V pairs at 2.66 Å, all of the Cr–Cr pairs at 2.71 Å and none at 2.82 Å", "energy_meV_per_magnetic_atom": -128}, {"order": "spins opposed in all of the Cr–V pairs at 2.66 Å, none of the Cr–Cr pairs at 2.71 Å and all at 2.82 Å", "energy_meV_per_magnetic_atom": -17.6}, {"order": "Cr opposed to V (spins opposed in all of the Cr–V pairs at 2.66 Å, none of the Cr–Cr pairs at 2.71 Å and none at 2.82 Å)", "energy_meV_per_magnetic_atom": 0}]}, "ground_state": {"method": "r²SCAN", "program": "dft", "energy_above_hull_meV_per_atom": 9}, "notes_on_the_results": {"notes": ["By their coarse meshes of k-points, the list's energies can be several meV off.", "Spins are opposed in all of the Cr–V pairs at 2.66 Å and in all of the Cr–Cr pairs at 2.71 Å. The spins form alternating (001) layers, 1.1 to 1.8 Å apart.", "This is the lowest state found from 30 collinear starts. The list's distances and energies, per V or Cr atom, are from rougher runs with fewer k-points, on one structure close to the final one. With the two compared states relaxed and with the full k-points, this state lies 289 meV per V or Cr atom below the state that parallel spins led to. Some spins of a parallel start turned over by themselves, so there is no relaxed parallel state to compare with. The list leaves out further states, from −11.2 up."]}}